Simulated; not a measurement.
{"formula": "La4SnCBi", "space_group": "Cmcm", "property": "orbital make-up of the electronic states", "method": {"name": "r²SCAN, with Löwdin's projections of the states", "program": "our DFT code", "known_error": "In our tests on 61 crystals, our DFT code and VASP agreed within 0.05 eV on a centre and 1 point on a share nine times in ten, but another choice of orbitals often changes a share by 10 to 60% of itself, and typically moves a centre by 0.1 eV, or by 0.3 for an early metal's d and 0.7 for a metal's p."}, "notes": ["Our DFT code projects the states on free atoms' orbitals, made orthogonal by Löwdin's method, and our own script averages over energy, so counts and shares are approximate.", "A shell's centre is the mean energy of the middle 80% of its filled states, over all its element's atoms, and its marks are the means around their 10% and 90% points. Its count includes its share of the bonds, so a formally empty shell has one too.", "Energies are from the Fermi level, and states are counted down to −12 eV, or −17 for La 5d, Sn 5s, Sn 5p, C 2p, Bi 6s and Bi 6p. A shell may have gaps between its marks, so its centre is a mean and needn't be a level. Weight in a distant band can pull a mark far out, and the centre too.", "Densities of states are of both spins, and are converged to about 5%, except beside narrow peaks and in dips. Those at the Fermi level are averaged over about 0.1 eV, so beside a steep edge they take in its tail.", "The rest of the states lies in shells that aren't named, such as most elements' outer s, or in no orbital, as between the atoms. Most metals' empty p shells aren't projected on, so their neighbours' counts and shares take in part of that weight.", "The d shell of La is wide enough to take in part of the neighbours' states, so its weight in the filled states and at the Fermi level can be too high.", "The f shell of La is empty in the free atom, so its count is mixed in from other states, and its weight in the filled states and at the Fermi level depends much on the projection.", "These states are calculated without spin–orbit coupling, which would split Bi 6p and Sn 5p."], "caution": "The crystal's structure or ground state is in some doubt; see the notes after the results.", "structure": {"cell": {"a": 7.185, "b": 17.278, "c": 7.177}, "sites": [["La", "4c", 0, 0.0779, 0.25], ["La", "4c", 0, 0.4108, 0.25], ["La", "8d", 0.25, 0.25, 0], ["Sn", "4c", 0, 0.889, 0.25], ["C", "4c", 0, 0.2713, 0.25], ["Bi", "4c", 0, 0.61, 0.25]], "relaxed_in": "r²SCAN", "starting_structure": "a calculated one from the Alexandria database"}, "values": {"filled_shells": {"La 5d": {"electrons_per_atom": 1.9, "centre_eV": null, "lower_mark_eV": null, "upper_mark_eV": -0.6}, "La 4f": {"electrons_per_atom": 0.2, "centre_eV": -1.62, "lower_mark_eV": -4.4, "upper_mark_eV": -0.4}, "Sn 5s": {"electrons_per_atom": 1.4, "centre_eV": -7.01, "lower_mark_eV": -7.3, "upper_mark_eV": -6.6}, "Sn 5p": {"electrons_per_atom": 3.1, "centre_eV": -1.61, "lower_mark_eV": -2.6, "upper_mark_eV": -0.9}, "C 2p": {"electrons_per_atom": 3.0, "centre_eV": -2.07, "lower_mark_eV": -3.2, "upper_mark_eV": -0.9}, "Bi 6s": {"electrons_per_atom": 1.6, "centre_eV": -10.98, "lower_mark_eV": -11.1, "upper_mark_eV": -10.9}, "Bi 6p": {"electrons_per_atom": 3.8, "centre_eV": -2.52, "lower_mark_eV": -3.3, "upper_mark_eV": -1.7}}, "states_at_the_fermi_level_per_eV_per_atom": 0.51, "mean_states_per_eV_per_atom_in_ranges_from_the_fermi_level": {"−1.5 to 0 eV": 0.5, "−0.3 to 0 eV": 0.39, "0 to 0.3 eV": 0.79, "0 to 1.5 eV": 2.07}, "shares_at_the_fermi_level_percent": {"La 5d": 78, "La 4f": 9, "Sn 5p": 4, "C 2p": 2, "Bi 6p": 2, "the rest": 4}, "states_at_the_fermi_level_per_eV_per_atom_of_its_element": {"La 5d": 0.7, "La 4f": 0.08, "Sn 5s": 0.007, "Sn 5p": 0.14, "C 2p": 0.082, "Bi 6s": 0.006, "Bi 6p": 0.06}}, "ground_state": {"method": "r²SCAN", "program": "our DFT code", "energy_above_hull_meV_per_atom": 46, "magnetic_order": "ferromagnetic"}, "notes_on_the_results": {"notes": ["Part of La 5d lies far down, among the s bands, which pull its lower mark down to −6.8 eV, and can pull its centre too, which comes out at −2.25 eV, so neither is given as a value.", "Within 1.5 eV of the Fermi level the density of states, per eV and atom and averaged over about 0.1 eV, is highest (5.96) at +1.35 eV. Within 1.5 eV of the Fermi level it is lowest (0.046) at −0.55 eV.", "The remaining notes are on the crystal's structure and ground state.", "DFT often gives a metal weak moments that the real one lacks, so this one's may not be real."]}, "run_times": {"this_property": ["Our DFT code, r²SCAN single point with density of states (14 atoms, 180 k-points, 900-point k-mesh for the density of states, spin-polarised): 2.4 min on 16 vCPUs (AMD EPYC)."]}}